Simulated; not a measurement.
{"formula": "TaS5", "space_group": "P2_1/m", "property": "surface energy and work function", "of": {"face": "(0 1 2)", "termination": "half a plane of S, with S at 0.53 Å, Ta at 1.78 Å, S at 2.16 Å, S at 2.64 Å, S at 2.74 Å, half a plane of S at 3.03 Å and S at 3.37 Å beneath it as cut"}, "method": {"name": "r²SCAN+rVV10 on a slab", "program": "dft", "known_error": "In our r²SCAN tests, work functions were 0.2 eV too low on average and up to 0.7 (37 faces of 16 crystals), and five elements' mean surface energies within 21% of measurement; compounds' are untested."}, "notes": ["The surface stress is rough: in our test on one face of a metal, it went from 0.8 to 1.9 N/m with the mesh and the thickness.", "Layers, chains or molecules can stay where the learned potential left them, with forces under the limit, so the outer atoms' moves are unsure.", "The cut isn't flat, but goes round some atoms.", "The cut breaks 1.2 S–S (2.00 Å) bonds per nm², for the two new faces together.", "The slab is bare and stoichiometric. A learned potential (PET-OMat) chose its cut and starting positions, from which r²SCAN+rVV10 relaxed it. A reconstruction may have been missed, and no other thickness was tried.", "The values leave out spin–orbit coupling."], "caution": "Some of these results are doubtful; see the notes after them.", "values": {"surface_energy_J_per_m2": 0.16, "work_function_eV": 4.9, "tensile_surface_stress_averaged_over_directions_N_per_m": 0.3, "outer_atoms_move_out_from_slab_middle_A": {"S": 0.27}}, "structure": {"cell": {"a": 3.459, "b": 11.832, "c": 6.506, "beta": 105.35}, "sites": [["Ta", "2e", 0.2309, 0.25, 0.0852], ["S", "2e", 0.5837, 0.25, 0.8077], ["S", "4f", 0.147, 0.0499, 0.9227], ["S", "4f", 0.1451, 0.6628, 0.6651]], "relaxed_in": "r²SCAN+rVV10", "starting_structure": "a calculated one from the Alexandria database", "slab": {"atoms": 48, "thickness_A": 12.1, "surface_cell": {"a": 3.46, "b": 24.54, "gamma": 94.0}}}, "ground_state": {"method": "r²SCAN+rVV10", "program": "dft", "energy_above_hull_meV_per_atom": 101, "magnetic_order": "none"}, "notes_on_the_results": {"notes": ["Relaxing forms new S–S bonds of 2.06 Å in place of severed ones.", "It moves S atoms by up to 1.3 Å, so the values are of a face that has rearranged, and may no longer end as it was cut."]}, "run_times": {"this_property": ["The learned potential PET-OMat, first guess at the structure, which DFT may not use (12 atoms): 12 s on 4 vCPUs (AMD EPYC).", "The learned potential PET-OMat, screening and relaxations of candidate slabs, 3 runs (at most 112 atoms): from 82 s (1 face) to 4.6 min (15 faces) on 16 vCPUs, summing to 7.9 min.", "r²SCAN+rVV10 relaxation in a fixed cell (24 atoms, 44 k-points, cell with vacuum, 6 steps): 3 s on one H100 GPU.", "r²SCAN+rVV10 single point (24 atoms, 80 k-points, cell with vacuum): 3 s on one H100 GPU.", "r²SCAN+rVV10 single point, 3 runs (12 atoms): from 16 s (768 k-points) to 45 s (880 k-points) on 16 vCPUs (AMD EPYC), summing to 94 s.", "r²SCAN+rVV10 relaxation in a fixed cell, 2 runs (cell with vacuum): 46 s (24 atoms, 33 k-points, 8 steps) and 2.1 min (48 atoms, 22 k-points, 7 steps) on 16 vCPUs (Intel Xeon).", "r²SCAN+rVV10 single point, 2 runs (cell with vacuum): 33 s (24 atoms, 64 k-points) and 2.0 min (48 atoms, 48 k-points) on 16 vCPUs (Intel Xeon).", "Together these used 4.0 vCPU-hours and 7 s of an H100.", "These runs were for 3 cuts of its faces together."]}}